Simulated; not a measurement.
{"formula": "C8H18N4O3", "space_group": "C2/c", "property": "Bader charges", "method": {"name": "r²SCAN+rVV10, with Bader's analysis of the density", "program": "our DFT code", "known_error": "In our tests on over 100 crystals, our DFT code's and VASP's mean charges of an element differed by 0.01 e in the median, and by about 0.3 e at most, in perchlorates, where our DFT code's match a calculation with all the electrons."}, "notes": ["Sites are numbered by element in the order of the structure's list, and are given only where an element's atoms differ by 0.05 e or more.", "A Bader charge is not an oxidation state: in a salt it's usually smaller, and in an alloy it also counts how the atoms share the space.", "Our own script averages the atoms' charges, and gives any maximum of the density on a bond between two like atoms of a non-metal or metalloid to those atoms.", "The remaining notes are on the crystal's structure and ground state.", "In a crystal of molecules, the gap in r²SCAN+rVV10 was typically 35 to 45% narrower than by G₀W₀ in our tests."], "values": {"mean_charges_e": {"C": 0.5, "H": 0.14, "O": -1.17, "N": -0.76}, "charges_of_unlike_sites_e": {"C1": 0.68, "C2": 0.33, "C3": 0.51, "C4": 0.49, "H1": 0.6, "H2": 0.4, "H3": 0.05, "H4": 0.02, "H5": 0.04, "H6": 0.05, "H7": 0.03, "H8": 0.05, "H9": 0.04, "O1": -1.29, "O2": -1.12}, "mean_basin_volumes_Å3": {"C": 6.8, "H": 5.5, "O": 15.8, "N": 10.4}}, "structure": {"cell": {"a": 18.894, "b": 4.6, "c": 12.362, "beta": 115.49}, "sites": [["C", "8f", 0.0655, 0.1716, 0.0597], ["C", "8f", 0.1302, 0.0773, 0.4566], ["C", "8f", 0.145, 0.2243, 0.164], ["C", "8f", 0.2076, 0.0208, 0.5638], ["H", "8f", 0.0016, 0.4666, 0.1898], ["H", "8f", 0.0181, 0.0291, 0.6595], ["H", "8f", 0.0506, 0.3584, -0.0017], ["H", "8f", 0.1178, 0.0986, 0.8903], ["H", "8f", 0.132, 0.2835, 0.4139], ["H", "8f", 0.1442, 0.432, 0.2062], ["H", "8f", 0.1585, 0.0478, 0.23], ["H", "8f", 0.222, 0.2042, 0.6265], ["H", "8f", 0.254, -0.0091, 0.5348], ["O", "4e", 0, 0.6047, 0.25], ["O", "8f", 0.2045, 0.2418, 0.1233], ["N", "8f", 0.0055, 0.1471, 0.1029], ["N", "8f", 0.0689, 0.0971, 0.4982]], "relaxed_in": "r²SCAN+rVV10", "starting_structure": "a measured one from the Crystallography Open Database"}, "ground_state": {"method": "r²SCAN+rVV10", "program": "our DFT code", "energy_above_hull_meV_per_atom": 242, "magnetic_order": "none"}, "notes_on_the_results": {"notes": ["The remaining notes are on the crystal's structure and ground state.", "Its volume ends 5% smaller than in the measured structure from which it began. The calculation leaves out thermal and zero-point expansion."]}, "run_times": {"this_property": ["Our DFT code, r²SCAN+rVV10 single point with Bader charges (66 atoms, 96 k-points): 63 s on 16 vCPUs (Intel Xeon)."]}}